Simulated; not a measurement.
{"formula": "Ge4As2Te7", "space_group": "R-3m", "property": "point defect", "of": {"defect": "Te vacancy", "site": ["Te", "6c", 0, 0, 0.145]}, "method": {"name": "r²SCAN+rVV10 supercell at one k-point, searched from several starting structures in PBEsol, corrected for its size, and set against HSE06's band edges", "program": "VASP 6.6.1, with our DFT code for the band edges and the permittivity, and pydefect 0.10.1 for the correction", "known_error": "Seven anion vacancies' levels were 0.6 eV from measured ones on average; formation energies were 0.5 eV off for Schottky and Frenkel pairs, nearly all in halides, and a like calculation of neutral oxygen vacancies was 0.8 eV off."}, "notes": ["The band edges are HSE06's, by our DFT code, 0.3 eV apart. Aligned by the mean electrostatic potential, HSE06's valence-band top lies 0.08 eV below r²SCAN+rVV10's, and its conduction-band bottom 0.11 eV above r²SCAN+rVV10's, whose gap is 0.14 eV with the supercell's settings. Spin–orbit coupling is left out, and may narrow that gap by up to a few tenths of an eV. Unless it is said below, a deep level stays put while those edges move, so its depth changes by that edge's shift.", "The remaining notes are on the crystal's structure and ground state.", "With spin–orbit coupling a gap in r²SCAN+rVV10 is usually too narrow, so it needn't be nearer the real one than the gap without."], "caution": "Some of these results are doubtful; see the notes after them.", "values": {"stable_charges": null, "transition_levels": null, "formation_energy_with_fermi_level_at_valence_band_top_eV": null, "formation_energy_with_fermi_level_in_mid_gap_eV": null}, "structure": {"cell": {"a": 4.141, "c": 71.052}, "sites": [["Ge", "6c", 0, 0, 0.0737], ["Ge", "6c", 0, 0, 0.3088], ["As", "6c", 0, 0, 0.4569], ["Te", "3a", 0, 0, 0], ["Te", "6c", 0, 0, 0.145], ["Te", "6c", 0, 0, 0.2358], ["Te", "6c", 0, 0, 0.3822]], "relaxed_in": "r²SCAN+rVV10", "starting_structure": "a calculated one from the Materials Project"}, "ground_state": {"method": "r²SCAN+rVV10", "program": "our DFT code", "energy_above_hull_meV_per_atom": 38, "magnetic_order": "none"}, "notes_on_the_results": {"notes": ["Charges from +2 to 0 were calculated, in a supercell of 91 atoms whose images lie 11.0 Å apart. There, at one mean-value k-point, away from Γ, VASP relaxed nine defect structures with PBEsol, and then, with r²SCAN+rVV10, the best at each charge that the defect held. A relaxation stops, often at its first step in the second functional, once it is predicted to gain under 4 meV more in the first or 8 meV in the second, and that gain is counted. One that runs out of steps may have up to 50 meV left. The size correction (after Kumagai and Oba) uses a static permittivity taken as 169 to over 200 by axis. In our DFT code's perturbation theory with r²SCAN a polar vibration is imaginary, at 90i cm⁻¹, perhaps only for want of k-points, and that vibration is taken as real and very soft. That functional gives this crystal a direct gap of only 0.21 eV, so the permittivity is a rough one, from a coarse k-mesh that avoids the points of high symmetry. Of three sites it is on the one that is lowest at a charge of +2, by 0.52 and 0.57 eV in PBEsol. Its other charges were started only there, and on another site its levels may differ. Of the four sites that Te has, only three were calculated.", "The defect's levels aren't settled, since the perfect crystal itself gains by the distortion that the defect sets off.", "What follows is what came out all the same, and none of it is settled. Started from the distortion around one of the defect's states, the perfect supercell falls by 0.16 eV in PBEsol, and each state's energy may hold a gain of that kind. The states that are counted give no level in the gap.", "At a charge of 0, its 3 nearest As (at first 2.84 Å away) move by up to 0.3 Å outwards and 0.3 Å inwards.", "At a charge of +2 it can rearrange, but the best such structure that was found misses being stable by 0.04 eV where it comes nearest: its 3 nearest As (at first 2.84 Å away) move about 0.25 Å outwards.", "Formation energy, not settled: 0.63 eV with the Fermi level in mid-gap (0.63 eV at the valence-band top and 0.63 eV at the conduction-band bottom), under the conditions of growth that favour the defect most, with a chemical potential, counted from the element at 0 K, of 0.00 eV for Te, in equilibrium with solid GeAs₂ from the Materials Project and solid GeTe from Alexandria. These energies put the crystal 38 meV per atom above its competing phases of other formulas, so it is taken as level with them, which narrows the chemical potentials' range or fixes them.", "No run was made at a negative charge, since the search stops where PBEsol shows no level of the defect's own for more electrons, so such a state isn't ruled out. Not every starting structure settled in the search for a distortion that traps an electron at a charge of +2, so a lower state at a charge of +1 may have been missed.", "The remaining notes are on the crystal's structure and ground state.", "In r²SCAN+rVV10, a gap as narrow as this crystal's is often half the real one, or less."]}, "run_times": {"this_property": ["Our DFT code, r²SCAN single point, 2 runs (13 atoms): 8 s (49 k-points) and 14 s (169 k-points) on 4 vCPUs (Intel Xeon 6975P-C).", "Our DFT code, r²SCAN single point with band energies, 5 runs (13 atoms): from 11 s (64 k-points, bands at 15 k-points) to 41 s (64 k-points, bands at 49 k-points) on 4 vCPUs, summing to 87 s.", "Our DFT code, HSE06 single point with band energies, 2 runs (13 atoms, 49 k-points): 1.9 min (bands at 3 k-points) and 3.1 min (bands at 8 k-points) on 16 vCPUs.", "Our DFT code, r²SCAN DFPT permittivity and Born charges with their ground state (13 atoms, 49 k-points): 4.1 min on 16 vCPUs (AMD EPYC).", "Our DFT code, r²SCAN DFPT Γ-point phonons with their ground state (13 atoms, 49 k-points): 29 min on 16 vCPUs (Intel Xeon).", "pydefect, finite-size charge corrections, 7 runs: 2 s each on 4 vCPUs (AMD EPYC), summing to 14 s.", "Its runs, timed or not, include those on the perfect crystal, and any on an element, but not those behind its hull of competing phases."]}}